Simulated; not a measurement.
{"formula": "Sc2Rh5ZnB2", "space_group": "P4/mbm", "property": "electron–phonon coupling and superconductivity", "method": {"name": "Harmonic phonons and their coupling to the electrons by linear response in r²SCAN, without spin–orbit coupling, and then the isotropic Eliashberg equations, with an assumed μ* of 0.13, the conventional value (arXiv:cond-mat/9604124), which we take at the phonons' root mean square energy", "program": "dft", "known_error": "In our tests on 39 superconductors it gave 0.3 to 5.5 times the measured transition temperature, and typically 1.3 times, on 20 its λ was typically 1.5 times the value inferred from experiment, and a few metals that hardly superconduct, or don't, got transitions of up to 12 K."}, "notes": ["The mesh of phonons stands for a supercell 11 Å wide. The electrons' smearing of 0.4 eV, with which the phonons were calculated, can hide a weak charge-density wave. For the sums over the Fermi surface, the phonons and their coupling were interpolated onto a much denser mesh.", "A transition temperature of zero means that none was found down to 0.1 K."], "structure": {"cell": {"a": 9.277, "c": 3.038}, "sites": [["Sc", "4g", 0.1754, 0.6754, 0], ["Rh", "2c", 0, 0.5, 0.5], ["Rh", "8j", 0.0705, 0.2169, 0.5], ["Zn", "2a", 0, 0, 0], ["B", "4g", 0.374, 0.874, 0]], "relaxed_in": "r²SCAN", "starting_structure": "a calculated one from the Materials Cloud three-dimensional crystals database, as copied in the data set Massive Atomic Diversity"}, "values": {"electron_phonon_coupling_lambda": 0.33, "lambda_by_the_element_that_moves": {"Sc": 0.06, "Rh": 0.19, "Zn": 0.03, "B": 0.05}, "three_lowest_branches_share_of_lambda_percent": 14, "most_strongly_coupled_share_of_the_zone_that_gives_half_of_lambda_percent": 33, "superconducting_temperature_K": 0.0, "superconducting_temperature_at_other_mu_star_K": {"0.10": 0.2, "0.16": 0}, "superconducting_temperature_anisotropic_K": 0.0, "sommerfeld_coefficient_with_phonon_enhancement_mJ_per_K2_per_mol_of_formula_units": 13, "states_of_both_spins_at_fermi_level_per_eV_per_atom": 0.43, "plasma_energy_eV": 3.2, "root_mean_square_fermi_speed_1e6_m_per_s": 0.34, "coupling_weighted_logarithmic_mean_phonon_energy_meV": 20, "coupling_weighted_root_mean_square_phonon_energy_meV": 29, "lambda_times_mean_square_phonon_energy_meV2": 280, "phonon_energy_below_which_half_of_lambda_lies_meV": 17, "highest_phonon_energy_meV": 78}, "ground_state": {"method": "r²SCAN", "program": "dft", "energy_above_hull_meV_per_atom": 0, "magnetic_order": "none"}, "notes_on_the_results": {"notes": ["With an eighth of the points on the mesh for the Fermi surface, λ comes out 1% higher. The full mesh's density of states is within 3% of the converged one. The phonons' own mesh wasn't refined. At q = (0.5, 0, 0), q = (0.5, 0, 0.5), q = (0.5, 0.5, 0) and q = (0.5, 0.5, 0.5) in the reciprocal axes of the cell that is given, where a distortion would double the primitive cell, the phonons are merely interpolated, so an instability there could be missed."]}, "run_times": {"this_property": ["r²SCAN single point (20 atoms, 32 k-points): 13 s on 4 vCPUs (Intel Xeon).", "r²SCAN single point (20 atoms, 352 k-points): 7 s on 16 vCPUs (AMD EPYC).", "r²SCAN relaxation (20 atoms, 144 k-points, 2 steps): 5 s on 16 vCPUs (AMD EPYC).", "r²SCAN DFPT electron–phonon coupling with its ground state, Boltzmann resistivity and Eliashberg equations (20 atoms, 108 k-points, 4-point q-mesh, 2,048-point fine k- and q-mesh): 2.1 h on 60 vCPUs (Intel Xeon).", "Together these used 124 vCPU-hours."]}}